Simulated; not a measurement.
{"formula": "Sr3CaZn", "space_group": "C2/m", "property": "magnetic moments under pressure", "method": {"name": "r²SCAN, from cells of slightly less and more volume with the shape and atoms relaxed, at 0 K", "program": "dft", "known_error": "In our tests of r²SCAN on three strongly magnetic metals, the net moment's fall with pressure was within 12% of the measured one in two of them, but three times too small in YFe₂, and in 29 crystals whose d ln m/d ln V was 1 or more, another meta-GGA found no magnetic order in half, and typically differed by a factor of two in the rest."}, "notes": ["The remaining notes are on the crystal's structure and ground state.", "r²SCAN can give a metal moments that are too large, or that the real one lacks, and can choose the wrong order."], "caution": "Some of these results are doubtful; see the notes after them.", "values": {"log_moment_slope_with_log_volume": null, "hydrostatic_bulk_modulus_GPa": null}, "structure": {"cell": {"a": 19.59, "b": 4.334, "c": 13.328, "beta": 126.24}, "sites": [["Sr", "4i", 0.0847, 0, 0.4504], ["Sr", "4i", 0.3248, 0, 0.1973], ["Sr", "4i", 0.346, 0, 0.7594], ["Ca", "4i", 0.0649, 0, 0.9295], ["Zn", "4i", 0.2619, 0, 0.463]], "relaxed_in": "r²SCAN", "starting_structure": "a calculated one from the Alexandria database"}, "ground_state": {"method": "r²SCAN", "program": "dft", "energy_above_hull_meV_per_atom": 48, "magnetic_order": "ferrimagnetic", "kind_of_order_is_decided_in_this_method": false}, "notes_on_the_results": {"notes": ["Under pressure the cell's shape doesn't follow smoothly, so the numbers that follow may be far off, and don't count as results. With 2% less and more volume (steps of 0.02 in ln V), and the shape and atoms relaxed, in the same magnetic order, the pressure changes by +0.31 and −0.29 GPa, which is a bulk modulus of 15.0 GPa. Each 1% of volume changes a by 0.32%, b by 0.22% and c by 0.67%, and the angles too. The integral of the spin density's size, which is 0.39 μB per atom, changes by +1.11% when squeezed and by −1.06% when stretched, so d ln m/d ln V is −0.54. The net moment changes by 0.000 and −0.005 μB per formula unit.", "Its elastic constants didn't settle whether the structure is mechanically stable, and these results are for it with its symmetry kept.", "The remaining notes are on the crystal's structure and ground state.", "The magnetic order is undecided, since a rougher run with opposed spins, which are slight within the atomic spheres, ended near or below parallel spins and wasn't followed up."]}, "run_times": {"this_property": ["r²SCAN relaxation in a fixed cell, 9 runs (10 atoms, 216 k-points, spin-polarised): from 4.6 min (2 steps) to 12 min (5 steps) on 16 vCPUs (Intel Xeon), summing to 73 min."]}}